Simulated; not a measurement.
{"formula": "Rb2CdGeTe4", "space_group": "I-42m", "property": "orbital make-up of the electronic states", "method": {"name": "r²SCAN+rVV10, with Löwdin's projections of the states", "program": "our DFT code", "known_error": "In our tests on 61 crystals, our DFT code and VASP agreed within 0.05 eV on a centre and 1 point on a share nine times in ten, but another choice of orbitals often changes a share by 10 to 60% of itself, and typically moves a centre by 0.1 eV, or by 0.3 for an early metal's d and 0.7 for a metal's p."}, "notes": ["Our DFT code projects the states on free atoms' orbitals, made orthogonal by Löwdin's method, and our own script averages over energy, so counts and shares are approximate.", "A shell's centre is the mean energy of the middle 80% of its filled states, over all its element's atoms, and its marks are the means around their 10% and 90% points. Its count includes its share of the bonds, so a formally empty shell has one too.", "In our tests against measurement (in arXiv:1505.05245 and arXiv:2007.11150), r²SCAN put the d states of Zn and Cd 1.6 to 3.2 eV too high.", "Energies are from the valence-band top, and states are counted down to −17 eV. A shell may have gaps between its marks, so its centre is a mean and needn't be a level. Weight in a distant band can pull a mark far out, and the centre too.", "The shares of the highest filled and the lowest empty state are means over any states that are degenerate with them. Those within 0.3 eV can differ, since a flatter band nearby can outweigh that state.", "The rest of the states lies in shells that aren't named, such as most elements' outer s, or in no orbital, as between the atoms. Most metals' empty p shells aren't projected on, so their neighbours' counts and shares take in part of that weight.", "These states are calculated without spin–orbit coupling, which would split Rb 4p and Te 5p.", "The remaining notes are on the crystal's structure and ground state.", "Without spin–orbit coupling, a narrow gap in r²SCAN+rVV10 of a compound of Sb, Te, Hg or Tl can be too wide as well as too narrow.", "With spin–orbit coupling a gap in r²SCAN+rVV10 is usually too narrow, so it needn't be nearer the real one than the gap without."], "values": {"filled_shells": {"Rb 4p": {"electrons_per_atom": 6.0, "centre_eV": -10.93, "lower_mark_eV": -11.4, "upper_mark_eV": -10.5}, "Cd 4d": {"electrons_per_atom": 10.0, "centre_eV": -8.03, "lower_mark_eV": -8.3, "upper_mark_eV": -8.0}, "Ge 4s": {"electrons_per_atom": 1.4, "centre_eV": -8.74, "lower_mark_eV": -11.9, "upper_mark_eV": -6.7}, "Ge 4p": {"electrons_per_atom": 2.4, "centre_eV": null, "lower_mark_eV": null, "upper_mark_eV": -2.0}, "Te 5s": {"electrons_per_atom": 1.8, "centre_eV": -10.15, "lower_mark_eV": -11.7, "upper_mark_eV": -6.3}, "Te 5p": {"electrons_per_atom": 4.7, "centre_eV": -1.48, "lower_mark_eV": -3.9, "upper_mark_eV": -0.4}}, "shares_within_0.3_eV_of_the_valence_band_top_percent": {"Te 5p": 95, "Ge 4p": 1, "Cd 4d": 1, "the rest": 3}, "shares_within_0.3_eV_of_the_conduction_band_bottom_percent": {"Te 5p": 58, "Ge 4s": 25, "Ge 4p": 1, "the rest": 16}, "shares_of_the_highest_filled_state_percent": {"Te 5p": 96, "Ge 4p": 1, "Cd 4d": 1, "the rest": 2}, "shares_of_the_lowest_empty_state_percent": {"Te 5p": 56, "Ge 4s": 26, "the rest": 18}}, "structure": {"cell": {"a": 8.752, "c": 7.271}, "sites": [["Rb", "4c", 0, 0.5, 0], ["Cd", "2a", 0, 0, 0], ["Ge", "2b", 0, 0, 0.5], ["Te", "8i", 0.1655, 0.1655, 0.2755]], "relaxed_in": "r²SCAN+rVV10", "starting_structure": "a calculated one, made by putting other elements into a structure from the Materials Project or the Crystallography Open Database and relaxing it with the learned potential PET-OMat"}, "ground_state": {"method": "r²SCAN+rVV10", "program": "our DFT code", "energy_above_hull_meV_per_atom": 0, "magnetic_order": "none"}, "notes_on_the_results": {"notes": ["Part of Ge 4p lies far down, among the s bands, which pull its lower mark down to −10.4 eV, and can pull its centre too, which comes out at −4.20 eV, so neither is given as a value.", "The highest energy at which Rb 4p holds most of the states is −10.55 eV, and the next band begins 0.05 eV above that."]}, "run_times": {"this_property": ["Our DFT code, r²SCAN+rVV10 single point with density of states (8 atoms, 6×6×6 k-mesh, 10×10×10 k-mesh for the density of states): 37 s on 16 vCPUs (Intel Xeon)."]}}